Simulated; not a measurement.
{"subject": "A step of wet etching: the Si–O bond of Si(NH₂)₃–OSiH₃, attacked in water by water, helped by NH₃, with 3 further water molecules", "context": "The cluster is a free molecule that stands for one site of silicon oxynitride, with no lattice to hold it. The etchant is met in ammonia and the SC-1 clean. Clusters and etchants are crossed systematically, so this needn't be a workable etch, and one step's rate isn't a film's etch rate.", "cluster_smiles": "N[Si:1](N)(N)[O:2][SiH3]", "etchant_smiles": "[OH2:3].N", "numbered_atoms": "1 is the centre, 2 leaves it, and 3 or an atom like it attacks. Protons on N, O, S and halogens are free to move, so the names are of the starting forms.", "total_charge": 0, "method": {"search": "A learned potential (OrbMol-v2), with a correction for the solvent that we fitted to DFT, searched at random for the complexes, intermediates and saddles, with protons passing directly or by way of the other molecules. It kept only paths on which the named etchant breaks the named bond, though a water may bind the centre too, and which leave the cluster's other bonds whole. So an attack by another of the molecules, on another bond or on a capping group may be faster. Most of that search ran on a quicker network that we taught to copy the potential, which then refined the lowest. All structures are closed shells, so no path by way of radicals, or of the solid's own electrons and holes, was searched.", "structures_and_vibrations": "B3LYP-D4 in PySCF, in a C-PCM continuum of water with SMD's radii (but at least 2 Å for metals), then converged the lowest candidates, followed each saddle downhill to both its ends by relaxations in short steps, and gave the vibrations, by differences of its forces. Its basis is def2-SVP on H to F, and def2-TZVP on heavier atoms without the main groups' f functions, with diffuse functions on N, chalcogens and halogens. Every structure, vibration and energy here is from DFT or beyond. ", "energies": "Final energies are single points by PySCF, in the def2-TZVPD basis with density fitting, in SMD's continuum of water at 25 °C, with SMD18's radii for Br and I and at least 2 Å for each metal. Elements past Kr have def2's scalar-relativistic core potentials, and there is no other relativity, no spin–orbit coupling and no counterpoise correction. The second continuum is C-PCM, with 1.2 times the van der Waals radii (1.32 Å for H, and at least 2.4 Å for metals) and no surface tensions. The values in a vacuum are on the same structures. There most ions with two or more negative charges don't bind their last electrons, which only the basis holds in. CCSD(T) is a composite estimate of its basis limit in a vacuum, with ωB97M-V's solvation energy added: Hartree–Fock in quadruple zeta, MP2's correlation extrapolated from triple and quadruple zeta (both by PySCF), and Psi4's DLPNO-CCSD(T) less its local MP2 in triple zeta, with its normal cut-offs, but for a tight one on pairs and looser ones on triples. The bases are jun-cc-pV(n+d)Z for H, B to F and Al to Cl, cc-pwCVnZ for the d block, and aug-cc-pwCVnZ less its highest diffuse shell for the heavier p block, with core potentials from Cu on. The d block's outer cores and the heavier p block's d shells are correlated, and other cores are frozen. On 14 small reactions of ours, the local approximation was 0.014 eV (0.6% of their mean size) from canonical CCSD(T) on average, and at most 0.04 eV (3%), and bound every complex a little too weakly.", "charges_and_bond_orders": "Charges, Wiberg's bond orders (both in intrinsic atomic orbitals) and frontier levels are ωB97M-V's in SMD. Atoms are numbered by their lines in that point's own structure, and angles are in degrees.", "free_energies": "A free energy adds to each method's energy the zero-point and thermal terms of a rigid rotor and harmonic oscillator, with Grimme's free-rotor entropy for soft modes, at 1 mol/L. Each state is the lowest arrangement that was found for it, with no symmetry number or entropy of conformers, so values are for one bond. Changes of conformer and of hydrogen bonds, the moves of protons away from an intermediate's centre or within the reactants' and products' complexes, and a metal's uptake of water are all taken to be fast.", "barriers_and_rates": "The barrier is the largest rise in free energy along the path, from the separate reactants, their complex, or any intermediate that is reached before that rise's top. B3LYP-D4, with estimated thermal terms, judges which minima off the path are so reached. But where such a minimum seemed deep enough to raise the barrier, and its way in lay within about 30 kJ/mol of that top, ωB97M-V at 25 °C settles it for all methods. Every method's barrier is along the path that is lowest by ωB97M-V, which needn't be its own lowest. Rates are Eyring's, with no tunnelling or recrossing. The continuum is that of pure water at 25 °C at every temperature, which is a rough stand-in for a hot or concentrated bath, and its own entropy is counted in the energy. Bringing molecules together costs a gas's entropy here, so a barrier from the separate reactants probably grows too fast with temperature, by roughly 15 kJ/mol in 100 K, and these rates give no reliable activation energy."}, "known_errors": "These calculations missed their check against measurements, in every method. On 31 measured rates of molecules in water, ωB97M-V's barriers are 13 kJ/mol (17%) off on average, which is over a hundredfold in rate. It orders 49 of 53 clearly different pairs of molecules' rates rightly, but its differences are about as far off as the measured ones are large. Against 19 etch rates of Si, Ge and their compounds, each taken as one site's barrier, it's 27 kJ/mol (30%) off, and orders only 16 of 21 clear pairs rightly, so it doesn't predict selectivities. Its 22 activation energies are 30 kJ/mol (51%) too low on average. No molecule tested an oxidation, fluoride's attack on Si, or any bond of Si or Ge but Si–O, and nothing tested HfO₂, ZrO₂, a low-k film or any III–V compound but AlN. For Si–O bonds, ωB97M-V's barriers are 13 kJ/mol (19%) too high on average for four methylsiloxanes with H₃O⁺ and OH⁻, but 30 (30%) too low against six etch rates of silica. Water's own path also runs in such a bath, so a barrier above water's doesn't mean that this etchant slows the step. In our own tests, three new searches in place of the one, with an earlier and less thorough way of following them up, moved 102 barriers by 4 kJ/mol (6%) on average, 13 of them by over 10, and by at most 26. Converging and vibrating the structures again in a triple-zeta basis on every atom moved 21 smaller cases' barriers by 1.2 kJ/mol (1.4%) on average, and by at most 4. The forces leave out the grid's response. Adding it, on a finer grid, moved 34 structures' free energies by 0.3 kJ/mol on average (0.4% of a typical barrier), and by at most 3.", "separate_reactants": {"about": "The zero of every level is the cluster alone at 1 mol/L, and the etchant together with its waters at 1 mol/L, each in the continuum.", "cluster": {"centre": "Si2", "centre's_charge": 1.79, "centre's_neighbours": [{"atoms": "Si2–O5", "group": "O(Si), which leaves", "length_ang": 1.659, "bond_order": 0.67, "charge": -1.03, "hydrogen_bonds_accepted": 0}, {"atoms": "Si2–N1", "group": "NH₂", "length_ang": 1.719, "bond_order": 0.79, "charge": -1.06, "hydrogen_bonds_accepted": 0, "angle_from_the_leaving_atom": 104}, {"atoms": "Si2–N3", "group": "NH₂", "length_ang": 1.704, "bond_order": 0.83, "charge": -1.06, "hydrogen_bonds_accepted": 0, "angle_from_the_leaving_atom": 118}, {"atoms": "Si2–N4", "group": "NH₂", "length_ang": 1.715, "bond_order": 0.81, "charge": -1.06, "hydrogen_bonds_accepted": 0, "angle_from_the_leaving_atom": 103}], "highest_filled_eV": -9.337, "lowest_empty_eV": 0.83}, "etchant_with_its_waters": {"molecules": "NH₃ + 4 H₂O", "highest_filled_eV": -10.638, "imaginary_modes_counted_as_real_per_cm": ["34i"]}}, "mechanism": "associative: the centre takes a new group, and the bond breaks afterwards", "lowest_path_found": [{"point": "the reactants' complex", "molecules": "Si₂H₉N₃O + NH₃ + 4 H₂O", "free_energy_at_25_C_kJ_per_mol": {"ωB97M-V": 20.3, "PBE0-D3(BJ)": 10.5, "r²SCAN-D4": 13.9, "LC-ωPBE-D3(BJ)": 16.9, "ωB97M-V in C-PCM": 29.9}, "energy_without_thermal_terms_by_ωB97M-V_kJ_per_mol": -43.2, "centre": "Si2", "centre's_charge": 1.81, "centre's_neighbours": [{"atoms": "Si2–O5", "group": "O(Si), which leaves", "length_ang": 1.646, "bond_order": 0.71, "charge": -1.01, "hydrogen_bonds_accepted": 0}, {"atoms": "Si2–N1", "group": "NH₂", "length_ang": 1.722, "bond_order": 0.79, "charge": -1.02, "hydrogen_bonds_accepted": 1, "angle_from_the_leaving_atom": 112}, {"atoms": "Si2–N3", "group": "NH₂", "length_ang": 1.722, "bond_order": 0.78, "charge": -1.01, "hydrogen_bonds_accepted": 1, "angle_from_the_leaving_atom": 114}, {"atoms": "Si2–N4", "group": "NH₂", "length_ang": 1.72, "bond_order": 0.79, "charge": -1.02, "hydrogen_bonds_accepted": 1, "angle_from_the_leaving_atom": 105}]}, {"point": "saddle 1", "what": "Between the two ends of its descents, Si2–O10 forms and H29 moves from O10 to N8.", "unstable_mode_per_cm": "586i", "that_mode_mostly_changes": ["N8–H29", "O10–H29"], "free_energy_at_25_C_kJ_per_mol": {"ωB97M-V": 49.9, "PBE0-D3(BJ)": 39.9, "r²SCAN-D4": 34.2, "LC-ωPBE-D3(BJ)": 42.6, "ωB97M-V in C-PCM": 62.0}, "energy_without_thermal_terms_by_ωB97M-V_kJ_per_mol": -16.2, "centre": "Si2", "centre's_charge": 1.74, "centre's_neighbours": [{"atoms": "Si2–O5", "group": "O(Si), which leaves", "length_ang": 1.742, "bond_order": 0.57, "charge": -1.04, "hydrogen_bonds_accepted": 0}, {"atoms": "Si2–N1", "group": "NH₂", "length_ang": 1.759, "bond_order": 0.73, "charge": -1.0, "hydrogen_bonds_accepted": 1, "angle_from_the_leaving_atom": 93}, {"atoms": "Si2–N3", "group": "NH₂", "length_ang": 1.763, "bond_order": 0.73, "charge": -0.99, "hydrogen_bonds_accepted": 1, "angle_from_the_leaving_atom": 94}, {"atoms": "Si2–N4", "group": "NH₂", "length_ang": 1.756, "bond_order": 0.73, "charge": -1.0, "hydrogen_bonds_accepted": 1, "angle_from_the_leaving_atom": 94}, {"atoms": "Si2–O10", "group": "OH₂", "length_ang": 1.962, "bond_order": 0.37, "charge": -0.78, "hydrogen_bonds_accepted": 0, "angle_from_the_leaving_atom": 179}], "other_changing_bonds": [{"atoms": "N8–H29", "length_ang": 1.356, "bond_order": 0.38}, {"atoms": "O10–H29", "length_ang": 1.161, "bond_order": 0.48}]}, {"point": "intermediate 1", "what": "an adduct", "molecules": "Si₂H₁₀N₃O₂⁻ + NH₄⁺ + 3 H₂O", "free_energy_at_25_C_kJ_per_mol": {"ωB97M-V": 49.4, "PBE0-D3(BJ)": 41.0, "r²SCAN-D4": 35.7, "LC-ωPBE-D3(BJ)": 43.5, "ωB97M-V in C-PCM": 61.4}, "energy_without_thermal_terms_by_ωB97M-V_kJ_per_mol": -30.8, "centre": "Si2", "centre's_charge": 1.74, "centre's_neighbours": [{"atoms": "Si2–O5", "group": "O(Si), which leaves", "length_ang": 1.788, "bond_order": 0.52, "charge": -1.04, "hydrogen_bonds_accepted": 0}, {"atoms": "Si2–N1", "group": "NH₂", "length_ang": 1.772, "bond_order": 0.71, "charge": -0.99, "hydrogen_bonds_accepted": 1, "angle_from_the_leaving_atom": 91}, {"atoms": "Si2–N3", "group": "NH₂", "length_ang": 1.777, "bond_order": 0.7, "charge": -0.98, "hydrogen_bonds_accepted": 1, "angle_from_the_leaving_atom": 91}, {"atoms": "Si2–N4", "group": "NH₂", "length_ang": 1.768, "bond_order": 0.72, "charge": -1.0, "hydrogen_bonds_accepted": 1, "angle_from_the_leaving_atom": 90}, {"atoms": "Si2–O10", "group": "OH", "length_ang": 1.827, "bond_order": 0.49, "charge": -0.91, "hydrogen_bonds_accepted": 1, "angle_from_the_leaving_atom": 178}]}, {"point": "saddle 2", "what": "Between the two ends of its descents, H30 moves from N8 to N3.", "unstable_mode_per_cm": "1023i", "that_mode_mostly_changes": ["N3–H30", "N8–H30"], "free_energy_at_25_C_kJ_per_mol": {"ωB97M-V": 47.9, "PBE0-D3(BJ)": 34.1, "r²SCAN-D4": 28.0, "LC-ωPBE-D3(BJ)": 39.1, "ωB97M-V in C-PCM": 60.8}, "energy_without_thermal_terms_by_ωB97M-V_kJ_per_mol": -19.4, "note": "By ωB97M-V, with the thermal terms, it lies under a neighbouring minimum, and so is no barrier from that side.", "centre": "Si2", "centre's_charge": 1.75, "centre's_neighbours": [{"atoms": "Si2–O5", "group": "O(Si), which leaves", "length_ang": 1.783, "bond_order": 0.52, "charge": -1.04, "hydrogen_bonds_accepted": 0}, {"atoms": "Si2–N1", "group": "NH₂", "length_ang": 1.767, "bond_order": 0.73, "charge": -0.99, "hydrogen_bonds_accepted": 1, "angle_from_the_leaving_atom": 89}, {"atoms": "Si2–N3", "group": "NH₂", "length_ang": 1.818, "bond_order": 0.61, "charge": -0.89, "hydrogen_bonds_accepted": 1, "angle_from_the_leaving_atom": 89}, {"atoms": "Si2–N4", "group": "NH₂", "length_ang": 1.761, "bond_order": 0.74, "charge": -0.99, "hydrogen_bonds_accepted": 1, "angle_from_the_leaving_atom": 92}, {"atoms": "Si2–O11", "group": "OH", "length_ang": 1.796, "bond_order": 0.53, "charge": -0.92, "hydrogen_bonds_accepted": 1, "angle_from_the_leaving_atom": 175}], "other_changing_bonds": [{"atoms": "N3–H30", "length_ang": 1.341, "bond_order": 0.39}, {"atoms": "N8–H30", "length_ang": 1.263, "bond_order": 0.47}]}, {"point": "intermediate 2", "what": "an adduct", "molecules": "Si₂H₁₁N₃O₂ + NH₃ + 3 H₂O", "free_energy_at_25_C_kJ_per_mol": {"ωB97M-V": -5.6, "PBE0-D3(BJ)": -9.3, "r²SCAN-D4": -14.4, "LC-ωPBE-D3(BJ)": -10.4, "ωB97M-V in C-PCM": 6.9}, "energy_without_thermal_terms_by_ωB97M-V_kJ_per_mol": -81.0, "centre": "Si2", "centre's_charge": 1.76, "centre's_neighbours": [{"atoms": "Si2–O5", "group": "O(Si), which leaves", "length_ang": 1.732, "bond_order": 0.58, "charge": -1.03, "hydrogen_bonds_accepted": 0}, {"atoms": "Si2–N1", "group": "NH₂", "length_ang": 1.758, "bond_order": 0.74, "charge": -1.0, "hydrogen_bonds_accepted": 1, "angle_from_the_leaving_atom": 94}, {"atoms": "Si2–N3", "group": "NH₂", "length_ang": 1.75, "bond_order": 0.74, "charge": -1.0, "hydrogen_bonds_accepted": 1, "angle_from_the_leaving_atom": 93}, {"atoms": "Si2–N4", "group": "NH₃", "length_ang": 2.072, "bond_order": 0.37, "charge": -0.77, "hydrogen_bonds_accepted": 0, "angle_from_the_leaving_atom": 179}, {"atoms": "Si2–O10", "group": "OH", "length_ang": 1.675, "bond_order": 0.7, "charge": -0.91, "hydrogen_bonds_accepted": 1, "angle_from_the_leaving_atom": 97}]}, {"point": "saddle 3", "what": "Between the two ends of its descents, Si2–O5 breaks.", "unstable_mode_per_cm": "105i", "that_mode_mostly_changes": ["Si2–O5"], "free_energy_at_25_C_kJ_per_mol": {"ωB97M-V": 62.4, "PBE0-D3(BJ)": 58.2, "r²SCAN-D4": 51.1, "LC-ωPBE-D3(BJ)": 59.7, "ωB97M-V in C-PCM": 76.8}, "energy_without_thermal_terms_by_ωB97M-V_kJ_per_mol": -8.6, "centre": "Si2", "centre's_charge": 1.78, "centre's_neighbours": [{"atoms": "Si2–O5", "group": "O(Si), which leaves", "length_ang": 2.463, "bond_order": 0.17, "charge": -1.04, "hydrogen_bonds_accepted": 2}, {"atoms": "Si2–N1", "group": "NH₃", "length_ang": 1.863, "bond_order": 0.52, "charge": -0.77, "hydrogen_bonds_accepted": 0, "angle_from_the_leaving_atom": 76}, {"atoms": "Si2–N3", "group": "NH₂", "length_ang": 1.694, "bond_order": 0.86, "charge": -1.03, "hydrogen_bonds_accepted": 0, "angle_from_the_leaving_atom": 80}, {"atoms": "Si2–N4", "group": "NH₂", "length_ang": 1.718, "bond_order": 0.81, "charge": -1.0, "hydrogen_bonds_accepted": 1, "angle_from_the_leaving_atom": 80}, {"atoms": "Si2–O10", "group": "OH", "length_ang": 1.653, "bond_order": 0.75, "charge": -0.97, "hydrogen_bonds_accepted": 0, "angle_from_the_leaving_atom": 175}]}, {"point": "the products' complex", "molecules": "SiH₁₀N₃O₂⁺ + SiH₃O⁻ + NH₃ + 2 H₂O", "free_energy_at_25_C_kJ_per_mol": {"ωB97M-V": -13.7, "PBE0-D3(BJ)": -19.7, "r²SCAN-D4": -29.3, "LC-ωPBE-D3(BJ)": -18.6, "ωB97M-V in C-PCM": -3.0}, "energy_without_thermal_terms_by_ωB97M-V_kJ_per_mol": -89.2, "centre": "Si2", "centre's_charge": 1.78, "centre's_neighbours": [{"atoms": "Si2–O5", "group": "O(Si), which leaves", "length_ang": 3.616, "bond_order": 0, "charge": -1.04, "hydrogen_bonds_accepted": 3}, {"atoms": "Si2–N1", "group": "NH₃", "length_ang": 1.99, "bond_order": 0.41, "charge": -0.76, "hydrogen_bonds_accepted": 0}, {"atoms": "Si2–N3", "group": "NH₃", "length_ang": 1.984, "bond_order": 0.43, "charge": -0.77, "hydrogen_bonds_accepted": 0}, {"atoms": "Si2–N4", "group": "NH₂", "length_ang": 1.714, "bond_order": 0.84, "charge": -1.04, "hydrogen_bonds_accepted": 0}, {"atoms": "Si2–O7", "group": "OH", "length_ang": 1.658, "bond_order": 0.71, "charge": -0.98, "hydrogen_bonds_accepted": 0}, {"atoms": "Si2–O10", "group": "OH", "length_ang": 1.652, "bond_order": 0.74, "charge": -0.96, "hydrogen_bonds_accepted": 0}]}], "other_minima": [{"point": "intermediate 3", "what": "an adduct", "molecules": "Si₂H₁₁N₃O₂ + NH₃ + 3 H₂O", "free_energy_at_25_C_kJ_per_mol": {"ωB97M-V": -11.3, "PBE0-D3(BJ)": -14.8, "r²SCAN-D4": -22.4, "LC-ωPBE-D3(BJ)": -18.7, "ωB97M-V in C-PCM": 7.2}, "energy_without_thermal_terms_by_ωB97M-V_kJ_per_mol": -78.9, "centre": "Si2", "centre's_charge": 1.76, "centre's_neighbours": [{"atoms": "Si2–O5", "group": "O(Si), which leaves", "length_ang": 1.679, "bond_order": 0.63, "charge": -1.03, "hydrogen_bonds_accepted": 0}, {"atoms": "Si2–N1", "group": "NH₃", "length_ang": 2.01, "bond_order": 0.4, "charge": -0.75, "hydrogen_bonds_accepted": 0, "angle_from_the_leaving_atom": 89}, {"atoms": "Si2–N3", "group": "NH₃", "length_ang": 2.003, "bond_order": 0.41, "charge": -0.76, "hydrogen_bonds_accepted": 0, "angle_from_the_leaving_atom": 89}, {"atoms": "Si2–N4", "group": "NH₂", "length_ang": 1.721, "bond_order": 0.81, "charge": -1.04, "hydrogen_bonds_accepted": 0, "angle_from_the_leaving_atom": 117}, {"atoms": "Si2–O10", "group": "O", "length_ang": 1.605, "bond_order": 0.89, "charge": -1.04, "hydrogen_bonds_accepted": 3, "angle_from_the_leaving_atom": 116}]}], "ways_into_side_wells": [{"from": "intermediate 2", "to": "intermediate 3", "point": "saddle 4", "what": "Between the two ends of its descents, H26 moves from O9 to O11, H28 moves from O10 to O9 and H31 moves from O11 to N1.", "unstable_mode_per_cm": "902i", "that_mode_mostly_changes": ["O11–H26", "O9–H26"], "free_energy_at_25_C_kJ_per_mol": {"ωB97M-V": 44.2, "PBE0-D3(BJ)": 33.9, "r²SCAN-D4": 23.3, "LC-ωPBE-D3(BJ)": 34.9, "ωB97M-V in C-PCM": 58.7}, "energy_without_thermal_terms_by_ωB97M-V_kJ_per_mol": -22.4, "centre": "Si2", "centre's_charge": 1.78, "centre's_neighbours": [{"atoms": "Si2–O5", "group": "O(Si), which leaves", "length_ang": 1.716, "bond_order": 0.59, "charge": -1.03, "hydrogen_bonds_accepted": 0}, {"atoms": "Si2–N1", "group": "NH₃", "length_ang": 1.862, "bond_order": 0.53, "charge": -0.8, "hydrogen_bonds_accepted": 0, "angle_from_the_leaving_atom": 88}, {"atoms": "Si2–N3", "group": "NH₃", "length_ang": 2.039, "bond_order": 0.39, "charge": -0.76, "hydrogen_bonds_accepted": 0, "angle_from_the_leaving_atom": 174}, {"atoms": "Si2–N4", "group": "NH₂", "length_ang": 1.706, "bond_order": 0.87, "charge": -1.02, "hydrogen_bonds_accepted": 0, "angle_from_the_leaving_atom": 95}, {"atoms": "Si2–O10", "group": "OH", "length_ang": 1.656, "bond_order": 0.73, "charge": -0.92, "hydrogen_bonds_accepted": 1, "angle_from_the_leaving_atom": 98}], "other_changing_bonds": [{"atoms": "N1–H31", "length_ang": 1.082, "bond_order": 0.7}, {"atoms": "O9–H26", "length_ang": 1.204, "bond_order": 0.45}, {"atoms": "O9–H28", "length_ang": 1.584, "bond_order": 0.17}, {"atoms": "O11–H26", "length_ang": 1.228, "bond_order": 0.42}, {"atoms": "O11–H31", "length_ang": 1.617, "bond_order": 0.16}]}], "net_reaction": {"about": "That bond's reaction with the neutral reagent, between separate molecules in the continuum with no explicit water, each at 1 mol/L but for water, which is pure. Against eight measured equilibria, ωB97M-V's net reactions are 28 kJ/mol (109%) too favourable for the four in which HF replaces a borate's OH, and 6 (47%) off on average for the rest.", "smiles": "N[Si](N)(N)O[SiH3] + O >> N[Si](N)(N)O + O[SiH3]", "free_energy_at_25_C_kJ_per_mol": {"ωB97M-V": 6.8, "PBE0-D3(BJ)": 7.5, "r²SCAN-D4": 6.6, "LC-ωPBE-D3(BJ)": 8.8, "CCSD(T)": 8.6, "ωB97M-V in C-PCM": 7.3}, "energy_without_thermal_terms_by_ωB97M-V_kJ_per_mol": 20.9}, "other_saddles_or_held_points": {"about": "These are the structures' own B3LYP-D4 energies, with no thermal terms, above the reactants' complex. None is on the paths above.", "list": [{"between": ["intermediate 2", "an adduct"], "is_a_saddle": true, "energy_kJ_per_mol": 14.1, "changing_bonds_ang": ["N–H 1.27", "O–H 1.26"]}, {"between": ["the products' complex", "an adduct"], "is_a_saddle": true, "energy_kJ_per_mol": 37.9, "changing_bonds_ang": ["Si–O 2.68"]}, {"between": ["an adduct", "an adduct"], "is_a_saddle": true, "energy_kJ_per_mol": 53.0, "changing_bonds_ang": ["Si–O 2.71"]}, {"between": ["the products' complex", "intermediate 1"], "is_a_saddle": true, "energy_kJ_per_mol": 53.0, "changing_bonds_ang": ["Si–O 2.38"]}]}, "starts_in_the_search": 9430, "series": ["Si–OSiH₃, with OH or NH₂ on the centre, in which what changes is the number of NH₂ groups on the centre", "Si(NH₂)₃ bound to SiH₃ through a bridge, in which what changes is the bridge", "Si(NH₂)₃–OSiH₃ with each etchant"], "structures_ang": {"the separate cluster": ["N 0.515 0.556 1.552", "Si 0.456 -0.465 0.170", "N 1.905 -0.155 -0.669", "N 0.337 -2.172 0.287", "O -0.969 -0.055 -0.574", "Si -1.861 1.277 -0.934", "H 1.341 0.540 2.148", "H -0.322 0.682 2.118", "H 2.292 0.783 -0.733", "H 2.198 -0.735 -1.451", "H 1.093 -2.695 0.724", "H -0.562 -2.594 0.513", "H -2.486 1.834 0.292", "H -1.013 2.325 -1.558", "H -2.925 0.875 -1.884"], "the reactants' complex": ["N -2.009 1.473 -1.753", "Si -0.548 0.714 -1.251", "N -1.038 -0.727 -0.445", "N 0.365 1.663 -0.145", "O 0.475 0.448 -2.513", "Si 1.885 -0.242 -3.001", "O 0.200 0.215 3.606", "N 1.841 -2.668 0.520", "O -2.142 -0.001 2.094", "O -3.264 2.222 0.779", "O 1.926 -0.071 1.532", "H -1.918 2.352 -2.266", "H -2.699 0.890 -2.231", "H -0.292 -1.351 -0.137", "H -1.769 -1.286 -0.889", "H 1.023 2.334 -0.541", "H -0.140 2.104 0.625", "H 1.987 -0.094 -4.471", "H 3.037 0.431 -2.352", "H 1.901 -1.682 -2.642", "H 0.873 0.060 2.888", "H 1.865 -0.993 1.148", "H 1.869 -2.723 -0.501", "H 1.044 -3.235 0.821", "H 2.679 -3.148 0.858", "H -1.352 0.094 2.674", "H -1.769 -0.291 1.224", "H -2.902 1.511 1.354", "H -2.886 2.010 -0.107", "H 0.318 -0.519 4.227", "H 1.439 0.510 0.897"], "saddle 1": ["N -0.741 -1.065 0.237", "Si -0.710 0.675 -0.021", "N 0.802 1.440 -0.508", "N -2.080 1.622 0.534", "O -1.317 0.546 -1.648", "Si -0.985 -0.231 -3.034", "O 1.503 -2.455 -0.776", "N 2.167 -0.414 2.159", "O 3.050 -0.124 -0.865", "O 0.015 0.839 1.795", "O -3.916 -0.145 1.701", "H -0.744 -1.404 1.197", "H -1.459 -1.564 -0.286", "H 1.215 2.073 0.175", "H 0.746 1.929 -1.400", "H -1.910 2.291 1.284", "H -2.614 2.079 -0.204", "H -1.816 0.342 -4.126", "H 0.447 -0.094 -3.422", "H -1.290 -1.686 -2.942", "H 2.158 -1.732 -0.887", "H 0.708 -1.972 -0.423", "H 1.996 -1.399 2.377", "H 2.731 -0.024 2.918", "H 2.728 -0.383 1.302", "H 3.477 0.153 -1.689", "H 2.220 0.440 -0.788", "H -0.604 0.563 2.488", "H 1.002 0.259 1.984", "H -3.528 -1.026 1.592", "H -3.253 0.471 1.274"], "intermediate 1": ["N -0.755 -1.041 0.283", "Si -0.707 0.718 0.075", "N 0.776 1.492 -0.525", "N -2.137 1.653 0.528", "O -1.334 0.554 -1.592", "Si -0.999 -0.267 -2.945", "O 1.413 -2.491 -0.765", "N 2.299 -0.474 2.011", "O 2.948 -0.138 -0.744", "O -0.006 0.903 1.752", "O -3.981 -0.157 1.571", "H -0.751 -1.387 1.241", "H -1.487 -1.527 -0.233", "H 1.198 2.153 0.126", "H 0.674 1.954 -1.427", "H -2.016 2.335 1.276", "H -2.647 2.085 -0.240", "H -1.782 0.299 -4.079", "H 0.444 -0.196 -3.318", "H -1.354 -1.711 -2.840", "H 2.096 -1.804 -0.891", "H 0.645 -1.969 -0.398", "H 2.120 -1.458 2.234", "H 2.917 -0.077 2.725", "H 2.751 -0.410 1.075", "H 3.675 0.347 -1.162", "H 2.144 0.484 -0.751", "H -0.613 0.610 2.446", "H 1.375 0.067 1.972", "H -3.598 -1.031 1.406", "H -3.308 0.484 1.192"], "saddle 2": ["N 1.135 -1.492 0.598", "Si -0.443 -0.782 0.238", "N -0.573 1.023 0.073", "N -1.920 -1.713 0.006", "O -0.050 -0.871 -1.499", "Si -0.677 -0.598 -2.963", "O 3.091 0.323 1.293", "N 1.691 2.208 -0.435", "O -3.946 0.057 -0.806", "O 1.077 1.117 3.155", "O -0.781 -0.540 1.985", "H 1.536 -2.058 -0.148", "H 1.204 -2.003 1.478", "H -0.991 1.476 0.888", "H -1.130 1.301 -0.737", "H -1.929 -2.390 -0.756", "H -2.346 -2.130 0.832", "H 0.402 -0.606 -3.987", "H -1.364 0.725 -3.037", "H -1.677 -1.634 -3.352", "H 3.884 -0.177 1.533", "H 2.413 -0.363 0.995", "H 1.895 2.179 -1.437", "H 1.678 3.188 -0.141", "H 2.442 1.719 0.071", "H -3.214 -0.556 -0.513", "H -3.491 0.879 -1.044", "H 0.387 0.523 2.765", "H 1.872 0.921 2.619", "H 0.596 1.632 -0.175", "H -0.773 -1.359 2.501"], "intermediate 2": ["N 0.101 -2.143 -0.375", "Si 0.178 -0.452 -0.850", "N 0.815 0.121 -2.376", "N -1.604 -0.792 -1.850", "O 1.664 -0.153 -0.012", "Si 2.281 -0.315 1.483", "O -2.829 -0.353 1.516", "N 0.427 2.666 1.423", "O -1.151 -2.551 2.103", "O -0.753 0.637 0.018", "O 0.339 2.909 -2.363", "H 1.005 -2.584 -0.208", "H -0.674 -2.388 1.239", "H 0.402 -0.202 -3.249", "H 1.830 0.097 -2.460", "H -1.552 -1.490 -2.599", "H -2.332 -1.105 -1.202", "H 1.229 -0.301 2.536", "H 3.231 0.794 1.758", "H 3.025 -1.598 1.612", "H -2.367 -1.159 1.832", "H -2.137 0.077 0.959", "H 0.555 2.494 2.423", "H 0.494 1.925 -2.361", "H -0.177 3.487 1.345", "H -1.951 0.073 -2.272", "H -0.262 1.333 0.553", "H -0.528 -2.259 2.785", "H 1.341 2.942 1.055", "H -0.136 3.078 -1.536", "H -0.465 -2.787 -0.927"], "saddle 3": ["N -0.200 0.301 -1.287", "Si -0.120 -1.033 0.011", "N -1.434 -0.886 1.071", "N 1.521 -1.395 0.365", "O 0.532 1.021 1.203", "Si 0.828 1.088 2.791", "O 3.272 -0.007 -1.477", "N -3.022 -2.441 -1.923", "O 2.316 2.339 -0.274", "O -0.499 -2.347 -0.917", "O -1.351 2.557 0.185", "H -0.726 1.136 -0.968", "H -0.655 -0.048 -2.139", "H -0.956 3.407 -0.062", "H -2.148 -1.609 1.105", "H 1.755 -2.387 0.330", "H 1.968 -0.956 1.165", "H 1.448 2.387 3.192", "H 1.766 0.010 3.236", "H -0.411 0.934 3.614", "H 1.637 1.861 0.290", "H 3.032 0.889 -1.151", "H -3.119 -3.043 -2.744", "H -1.576 -0.143 1.743", "H -3.698 -2.777 -1.233", "H -0.632 2.069 0.686", "H -1.436 -2.397 -1.294", "H 1.800 2.935 -0.837", "H -3.335 -1.509 -2.206", "H 2.712 -0.590 -0.912", "H 0.731 0.633 -1.566"], "the products' complex": ["N 2.202 -1.755 1.282", "Si 0.697 -0.475 1.523", "N -0.767 0.834 1.808", "N 0.858 -0.645 3.221", "O -0.845 -0.764 -1.735", "Si 0.437 -0.601 -2.701", "O -0.323 -1.503 0.715", "N 0.579 2.931 -0.341", "O -2.925 -2.259 -2.395", "O 1.572 0.593 0.616", "O -2.073 1.356 -0.798", "H 2.015 -2.674 1.694", "H 3.090 -1.423 1.671", "H -1.490 0.447 2.422", "H -0.459 1.713 2.235", "H 1.537 -1.251 3.671", "H 0.284 -0.154 3.901", "H 0.182 -1.133 -4.076", "H 0.853 0.825 -2.877", "H 1.640 -1.330 -2.189", "H -2.130 -1.687 -2.176", "H -0.544 -1.235 -0.234", "H 0.525 3.725 0.300", "H -1.248 1.076 0.923", "H 1.116 3.243 -1.153", "H -3.022 1.169 -0.825", "H 1.182 1.471 0.306", "H -3.297 -1.869 -3.199", "H -0.373 2.738 -0.666", "H -1.630 0.547 -1.204", "H 2.359 -1.910 0.282"], "intermediate 3": ["N -1.412 1.012 0.638", "Si 0.540 0.707 0.269", "N 2.509 0.407 0.065", "N 0.887 2.172 1.104", "O 0.459 -0.697 1.186", "Si 0.576 -1.142 2.754", "O -1.644 -1.267 -1.996", "N -2.230 -2.700 0.370", "O -1.094 2.406 -2.544", "O 0.269 0.524 -1.302", "O 1.980 -0.250 -3.120", "H -1.771 1.828 0.135", "H -1.652 1.139 1.626", "H 3.034 0.415 0.945", "H 2.946 1.101 -0.549", "H 0.173 2.837 1.386", "H 1.814 2.584 1.152", "H -0.473 -0.481 3.575", "H 1.906 -0.783 3.313", "H 0.396 -2.612 2.836", "H -1.850 -1.766 -1.162", "H -0.939 -0.616 -1.736", "H -2.539 -2.093 1.132", "H 2.677 -0.505 -0.368", "H -1.395 -3.185 0.706", "H 1.446 -0.708 -3.784", "H -0.472 3.129 -2.704", "H -0.554 1.703 -2.066", "H -2.953 -3.412 0.252", "H 1.320 0.043 -2.414", "H -1.951 0.209 0.304"], "saddle 4": ["N -0.557 0.606 2.179", "Si 0.283 0.291 0.548", "N 0.451 -1.650 1.151", "N 1.984 0.285 0.414", "O 0.116 1.963 0.206", "Si 0.045 3.011 -1.035", "O -0.205 -2.483 -2.188", "N 2.459 -3.008 -1.388", "O -2.973 1.060 -0.888", "O -0.791 -0.294 -0.569", "O -3.068 1.332 1.523", "H -0.115 1.396 2.661", "H -0.595 -0.166 2.851", "H -0.461 -2.062 1.365", "H 1.049 -1.797 1.971", "H 2.592 -0.515 0.551", "H 2.496 1.126 0.165", "H -1.117 3.922 -0.869", "H -0.085 2.315 -2.343", "H 1.278 3.842 -1.080", "H 0.725 -2.679 -1.896", "H -0.466 -1.704 -1.648", "H 2.917 -3.454 -2.186", "H 0.845 -2.219 0.395", "H 2.626 -3.619 -0.584", "H -3.050 1.252 0.298", "H -2.960 1.925 -1.321", "H -1.589 0.294 -0.795", "H 2.970 -2.141 -1.207", "H -3.233 2.260 1.743", "H -1.573 0.916 1.976"]}, "run_times": ["search by a learned potential (OrbMol-v2) plus a model of solvation (31 atoms): 861 s on 32 vCPUs (AMD EPYC).", "convergence of saddles, with the descents to their ends, by B3LYP-D4 in C-PCM water, in PySCF, 8 runs (31 atoms): 617 to 2,222 s each on 8 vCPUs (AMD EPYC, Intel Xeon).", "relaxation of the lowest candidates by B3LYP-D4 in C-PCM water, in PySCF, 5 runs (31 atoms): 514 to 730 s each on 8 vCPUs (AMD EPYC, Intel Xeon).", "vibrations by B3LYP-D4 in C-PCM water, in PySCF, 9 runs (31 atoms): 583 to 949 s each on 32 vCPUs (AMD EPYC, Intel Xeon).", "def2-TZVPD single points in PySCF, in four functionals in SMD water, and in ωB97M-V also in C-PCM and a vacuum, 18 runs (3 to 31 atoms): 18 to 1,417 s each on 4 vCPUs (AMD EPYC).", "search by a learned potential (OrbMol-v2) plus a model of solvation, 4 runs (12 to 16 atoms): 99 to 433 s each on 16 vCPUs (AMD EPYC).", "relaxation of the lowest candidates by B3LYP-D4 in C-PCM water, in PySCF, 9 runs (3 to 16 atoms): 17 to 290 s each on 4 vCPUs (AMD EPYC, Intel Xeon).", "vibrations by B3LYP-D4 in C-PCM water, in PySCF (15 atoms): 116 s on 16 vCPUs (AMD EPYC).", "vibrations by B3LYP-D4 in C-PCM water, in PySCF, 5 runs (3 to 16 atoms): 7 to 268 s each on 4 vCPUs (AMD EPYC).", "search by a learned potential (OrbMol-v2) plus a model of solvation, 2 runs (3 to 6 atoms): 10 to 18 s each on 4 vCPUs (AMD EPYC)."]}